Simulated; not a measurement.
{"formula": "WMo2O6", "space_group": "P4_2/mnm", "property": "lattice thermal conductivity", "of": {"temperature_K": 300}, "method": {"name": "the phonons' Boltzmann equation with three-phonon, four-phonon and isotope scattering but none by spins, and wave-like tunnelling between branches, on forces from r²SCAN+U", "program": "The DFT code, phono3py 4.13 and FourPhonon 1.3, with our own scripts for the force constants", "known_error": "In our test of r²SCAN near 300 K on 44 crystals that are bonded in three dimensions, it lay typically 13% above single crystals' measured values and 50% above polycrystals', and one in ten was off by a factor of 2. None of those was a metal or a magnet, or held hydrogen."}, "notes": ["W and Mo are ordered here on sites with like surroundings, over which a real sample may mix them at random. The conductivity is the ordered model's. Scattering by disorder is left out, so the disordered alloy's may be several times lower, above all where it mixes unlike masses.", "The conductivity is a mean over directions, for the perfect lattice as it is at 0 K, whether or not that survives to this temperature.", "The force constants were fitted to the forces in 66 randomly displaced supercells, with Born charges found by perturbation theory with PBEsol+U, on the crystal as relaxed in that, with a U of 4.38 eV on Mo and 6.2 eV on W.", "The forces are those of the antiferromagnetic state that was calculated, at 0 K. Heat that the spins carry is left out, and so is their scattering of phonons. That scattering would lower the lattice's part, above all where the spins are disordered. In our test at 300 K, MnF₂, MnO and MnTe, and NiO and Fe₂O₃ with a U, came out at 0.7 to 1.4 times their measured conductivities, but Cr₂O₃ at 3.4 times.", "The strongest bonds set the cubic forces' share, which says little of a loosely held atom.", "The carriers' medians are weighted by the heat that each mode carries, and that of the free path needn't be the product of the other two. These medians follow whichever modes still carry the heat, so more scattering can raise them.", "Branches are counted from the lowest at each wavevector.", "The phonons' mesh has 405 wavevectors, and a listed mode's share of the heat is that of all its equivalent wavevectors together. The modes nearest Γ also stand for the longer waves that the mesh misses, so their shares, and those of the lowest frequencies, depend on the mesh.", "Tunnelling between branches is in the conductivity, and is left out of the shares of the heat and of the medians.", "The grains' walls are taken to scatter every phonon. The values by axis within one grain have the bulk crystal's tunnelling.", "An element's sites are numbered in the order in which the structure lists them.", "The heat capacity and the diffusivity too are the vibrations' alone.", "Wavevectors q are in the reciprocal axes of the conventional cell.", "The values leave out spin–orbit coupling.", "The remaining notes are on the crystal's structure and ground state.", "The gap in r²SCAN+U may be too narrow, but a U on Mo or W can also open a gap in a crystal that is really a metal.", "r²SCAN+U can choose the wrong magnetic order, or give one to a crystal that really has none."], "caution": "The crystal's structure or ground state is in some doubt; see the notes after the results.", "values": {"conductivity_W_per_m_K": 26, "conductivity_by_axis_W_per_m_K": {"a": 27, "b": 27, "c": 24}, "isotopically_pure_conductivity_W_per_m_K": 27, "conductivity_in_100_nm_grains_W_per_m_K": 13, "conductivity_by_axis_within_one_100_nm_grain_W_per_m_K": {"a": 13, "b": 13, "c": 11}, "frequency_below_which_heat_is_carried_in_100_nm_grains_cm-1": {"50%": 103, "90%": 242}, "percent_of_heat_by_the_lowest_three_branches_in_100_nm_grains": 49, "lattice_thermal_diffusivity_mm2_per_s": 9.9, "isochoric_heat_capacity_MJ_per_m3_K": 2.62, "heat_carriers": {"median_free_path_nm": 120, "median_speed_km_per_s": 3.0, "median_lifetime_ps": 34, "percent_of_heat_capacity_that_carries_half_the_heat": 1.3}, "frequency_below_which_heat_is_carried_cm-1": {"50%": 71, "90%": 190}, "percent_of_heat_by_frequency_cm-1": {"0 to 25": 8, "25 to 50": 20, "50 to 75": 26, "75 to 100": 15, "100 to 125": 11, "125 to 150": 5, "150 to 175": 2, "175 to 200": 4, "200 to 225": 2, "225 to 250": 2, "over 250": 4}, "percent_of_heat_by_branch": {"1": 31, "2": 22, "3": 17, "4": 5, "5": 6, "6": 2, "7 to 54": 16}, "modes_that_carry_the_most_heat": [{"branch": 3, "at": "q = (1/9, 0, 1/5)", "equivalent_wavevectors": 8, "frequency_cm-1": 67, "speed_km_per_s": 6.4, "lifetime_ps": 44, "percent_of_heat": 4.1}, {"branch": 3, "at": "q = (1/9, 0, 0)", "equivalent_wavevectors": 4, "frequency_cm-1": 46, "speed_km_per_s": 5.8, "lifetime_ps": 77, "percent_of_heat": 3.6}, {"branch": 1, "at": "q = (1/9, 0, 0)", "equivalent_wavevectors": 4, "frequency_cm-1": 24, "speed_km_per_s": 3.0, "lifetime_ps": 270, "percent_of_heat": 3.6}, {"branch": 1, "at": "q = (1/9, 0, 1/5)", "equivalent_wavevectors": 8, "frequency_cm-1": 33, "speed_km_per_s": 3.0, "lifetime_ps": 140, "percent_of_heat": 3.0}, {"branch": 2, "at": "q = (2/9, 1/9, 0)", "equivalent_wavevectors": 8, "frequency_cm-1": 54, "speed_km_per_s": 5.9, "lifetime_ps": 45, "percent_of_heat": 2.9}, {"branch": 3, "at": "q = (0, 0, 1/5)", "equivalent_wavevectors": 2, "frequency_cm-1": 51, "speed_km_per_s": 7.0, "lifetime_ps": 76, "percent_of_heat": 2.4}, {"branch": 2, "at": "q = (1/9, 0, 1/5)", "equivalent_wavevectors": 8, "frequency_cm-1": 46, "speed_km_per_s": 4.6, "lifetime_ps": 45, "percent_of_heat": 2.2}, {"branch": 1, "at": "q = (1/9, 1/9, 1/5)", "equivalent_wavevectors": 8, "frequency_cm-1": 31, "speed_km_per_s": 2.7, "lifetime_ps": 140, "percent_of_heat": 2.2}], "heat_capacity_weighted_anharmonic_linewidth_percent_of_frequency": 0.84, "cubic_forces_at_classical_thermal_displacements_percent_of_harmonic": 15, "four_phonon_percent_of_heat_carrying_phonons_scattering": 3, "tunnelling_percent_of_conductivity": 1}, "structure": {"cell": {"a": 4.776, "c": 9.368}, "sites": [["W", "2a", 0, 0, 0], ["Mo", "4e", 0, 0, 0.3359], ["O", "4f", 0.2873, 0.2873, 0], ["O", "8j", 0.3106, 0.3106, 0.3477]], "relaxed_in": "r²SCAN+U (U = 3 eV on W and 2.7 eV on Mo)", "starting_structure": "a calculated one from the Alexandria database"}, "ground_state": {"method": "r²SCAN+U", "program": "dft", "energy_above_hull_meV_per_atom": 0, "magnetic_order": "antiferromagnetic"}, "notes_on_the_results": {"notes": ["The conductivity would be 3% higher without four-phonon scattering, and 1% higher in the relaxation-time approximation.", "Our own correction for the longest sound waves, which phono3py's mesh samples poorly, gives 13% of the conductivity.", "By the fitted force constants, the lowest optical mode at Γ is 84 cm⁻¹, moving the atoms mostly perpendicular to c, with 64% of its kinetic energy on W, 24% on Mo and 12% on O; and the lowest mode of the waves that double the cell, at Z, is 51 cm⁻¹, moving the atoms mostly perpendicular to c, with 41% of its kinetic energy on W, 39% on Mo and 20% on O (14% on O2).", "A separate calculation of its harmonic spectrum, by frozen waves, found no imaginary mode at its own wavevectors.", "The remaining notes are on the crystal's structure and ground state.", "A U works against bonds between atoms of Mo or W, and favours moments in their place: in our tests with r²SCAN, it removed the pairs of MoO₂'s measured structure, and took the real La₂Mo₂O₇ from 9 to 67 meV per atom above the hull. Here such atoms have moments and lie near enough to bond, so those moments, the structure and any gap may be false, and the crystal may seem more stable than it is."]}, "run_times": {"this_property": ["Drawing of randomly displaced supercells: 2 s on 4 vCPUs (AMD EPYC).", "r²SCAN+U single point, 70 runs (spin-polarised): from 22 s (54 atoms, 12 k-points) to 3.0 min (90 atoms, 3×3×3 k-mesh) on 16 vCPUs, summing to 57 min.", "PBEsol+U single point, 2 runs (18 atoms, spin-polarised): 19 s (75 k-points) and 40 s (192 k-points) on 4 vCPUs (AMD EPYC).", "PBEsol+U relaxation (18 atoms, 75 k-points, spin-polarised, 6 steps): 10 s on 16 vCPUs (AMD EPYC).", "PBEsol+U single point with band energies (18 atoms, 192 k-points, bands at 46 k-points, spin-polarised): 20 s on 16 vCPUs (AMD EPYC).", "PBEsol+U single point with band energies, 4 runs (18 atoms, 192 k-points, spin-polarised): from 40 s (bands at 7 k-points) to 56 s (bands at 21 k-points) on 4 vCPUs (AMD EPYC), summing to 3.0 min.", "PBEsol+U DFPT permittivity and Born charges with their ground state (18 atoms, 64 k-points, 240-point k-mesh for the field's response in a reduced basis, spin-polarised): 3.8 min on 16 vCPUs (AMD EPYC).", "phono3py and FourPhonon, phonon Boltzmann transport with three-phonon scattering and randomly sampled four-phonon processes, after a fit of force constants to given forces (18 atoms, 405 three-phonon q-points): 2.6 min on 16 vCPUs (Intel Xeon).", "Together these used 17 vCPU-hours."]}}